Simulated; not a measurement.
{"step": "SiCl4* → SiCl3* + Cl*", "covered_by": "Si*, 20 in the cell, or 12.6 a nm²", "face": "MnP-type RhSi(011)", "about": "Part of a network of reactions for the thermal atomic layer deposition of RhSi on itself. The slab was cut from the crystal at rev-vdW-DF2's lattice (a = 5.570, b = 3.107, c = 6.393 Å), and is 7.0 Å thick, with its lowest 50% of atoms held and Si outermost. In rev-vdW-DF2 it had the lowest surface energy of 38 endings of 9 low-index faces that aren't polar, each in its smallest cell, at chemical potentials midway between those of the film's equilibria with its two neighbouring solids. In rev-vdW-DF2's tests of this slab with Cl, CO and an adatom, a finer k-mesh than the energies' moved an energy of adsorption by up to 0.02 eV (1.2%), and more held layers by 0.05 eV (3.8%), where the percentages are of those energies' mean size. The film is taken to be this form of the crystal, though it may grow in another, or be amorphous.", "method": "Plane-wave PAW DFT in our DFT code. rev-vdW-DF2 made the structures and vibrations, from starts that learned potentials proposed, and r²SCAN+rVV10, optB88-vdW and RPBE are single points on those structures. optB88-vdW is close kin to rev-vdW-DF2, so their agreement shows little. RPBE has no dispersion, so it binds large fragments too weakly, to the slab and to each other. A star marks what is adsorbed. Energies are electronic, with no zero-point energy unless they say so. PET-MAD ran with D3 dispersion. The slab is Rh48Si48, with its lowest 48 atoms held, in a cell of 1.58 nm² by 27.5 Å, with a dipole correction. Its k-mesh is 2×2 shifted for structures and 2×2 shifted for energies, which are extrapolated from a Gaussian smearing of 0.2 eV. Each energy had a search for lower electronic states. rev-vdW-DF2's also tested for a magnet, and the other methods have spin only where it found one. In a bond or a structure the slab's atoms are marked (s) and the layer's (l), and z is from the slab's highest atom under the layer alone. Atoms count as bonded within 1.22 times the sum of their covalent radii plus 0.1 Å, and hollows of different stacking aren't told apart. Wavenumbers are with the slab held still, so by the reduced mass the stretch of a bond to one of its atoms is too low, by up to about half where that atom is much the lighter. The layer is held still too, so the stretch of a heavy atom's bond to one of its light atoms can be several times too low. The layer serves as the surface. Its atoms stay near their places in the lowest arrangement found in which all touch the slab, and none of the slab's moves by over about 1.8 Å. Each energy is taken against that layer alone. Whatever the equation names is added to the whole layer. Whether such a layer would form, or last at a process's temperature, isn't tested here. Each reactant and product is at its lowest found, in a cell of its own with the whole layer. But SiCl4* was sought by landing the free molecule, so a lower form may lie behind a barrier. A path may pass through such a form, and the values still count from the given one.", "the_layer_alone_in_rev-vdW-DF2": {"copies_by_their_bonds": {"Si to 2 Rh and 1 Si": 8, "Si to 1 Rh and 1 Si": 7, "Si to 1 Si": 3, "Si to 2 Rh": 1, "Si to 1 Rh and 2 Si": 1}, "contacts_of_bonding_length_between_copies": {"Si–Si": 27}}, "search": "The learned potential PET-MAD began 18 scans and 40 guesses with the bonds half made, and refined the lowest. DFT tried 2 of its lowest paths, and a lower one may exist. Moves between sites are taken to be faster than the step.", "known_errors": ["Against 15 barriers of small molecules on Ru, Rh, Ir and NiAl, derived from measurements (three are those of functionals that match molecular beams, one of them RPBE), the mean absolute error was 0.41 eV (46% of the mean size) in rev-vdW-DF2, 0.50 (55%) in r²SCAN+rVV10, 0.35 (39%) in optB88-vdW and 0.16 (18%) in RPBE. On average rev-vdW-DF2 put the 7 from the gas 0.56 eV (77%) too low, the 5 splittings on the surface 0.29 eV (31%) too low and the 3 recombinations 0.28 eV (22%) too high. In rev-vdW-DF2, 29 differences between them of over 0.2 eV (0.87 on average) were 58% off, and 86% had the right sign. So rev-vdW-DF2 missed our pass mark (0.2 eV and 25%, with differences under 50% off and 85% right in sign). RPBE met it. Trends between faces are barely tested. No measured case had a halogen, a precursor or a large ligand, or was on Mo or a silicide.", "That check is of clean faces. Among spectators only two values were checked, water's binding among O on Ru and CO's barrier to burning among O on Rh (with 0.44 of a layer, against the measured 0.5), and the mean absolute error was 0.18 eV (20% of the mean size) in rev-vdW-DF2, 0.33 (37%) in r²SCAN+rVV10, 0.18 (21%) in optB88-vdW and 0.27 (30%) in RPBE. These are too few for a pass.", "A lower arrangement may exist. A fragment that is no step's reactant has seldom had such a start.", "Of 161 random states and tops on covered faces, a search twice as long from another seed found one lower by over 0.1 eV for 29 (18%), by 1.12 eV at most, and only a higher one for 25. It found one for 1 of the 2 that had none.", "In 14 random cases with no spin in the narrower cells, VASP's r²SCAN+rVV10 gave the saddles' heights over their two ends within 0.008 eV of this program's on average (1.0% of their mean size), and 0.04 eV at worst."], "outcome": "The top is a saddle that was converged on DFT's forces, with a negative curvature along its mode. DFT relaxations from its two sides gave the structures before and after it. Those could stop at 0.05 eV/Å, so either may be a shelf and no true minimum. The saddle's mode hardly changes the reacting Si–Cl distance, so it's mainly another motion, such as a turn, a slide or an approach to the slab.", "top_above_the_reactants_eV": {"covered": {"rev-vdW-DF2": 0.47, "r²SCAN+rVV10": 0.56, "optB88-vdW": 0.5, "RPBE": 0.86, "range": "0.39 eV, 65% of their mean size (0.09 eV without RPBE)"}, "clean": {"rev-vdW-DF2": 0.88, "r²SCAN+rVV10": 1.02, "optB88-vdW": 0.88, "RPBE": 1.16}}, "top_above_the_free_molecule_eV": {"covered": {"rev-vdW-DF2": 0.03, "r²SCAN+rVV10": 0.11, "optB88-vdW": -0.07, "RPBE": 1.12, "range": "1.19 eV, 358% of their mean size (0.18 eV without RPBE)", "signs": "differ"}, "clean": {"rev-vdW-DF2": 0.45, "r²SCAN+rVV10": 0.51, "optB88-vdW": 0.33, "RPBE": 1.44}}, "rise_of_the_top_from_the_clean_face_eV": {"rev-vdW-DF2": -0.42, "r²SCAN+rVV10": -0.41, "optB88-vdW": -0.4, "RPBE": -0.32, "range": "0.10 eV, 26% of their mean size (0.02 eV without RPBE)", "signs": "agree"}, "rates": {"about": "By transition-state theory, at kT/h over the highest in free energy of the top and the two sides, with no tunnelling, diffusion or count of equivalent paths. Where two fragments meet, a constant is per site, and is to be multiplied by both coverages. The adsorbate's atoms vibrate harmonically on a rigid slab, with imaginary modes and those under 50 cm⁻¹ raised to that, which understates the entropy of what is loosely bound. They leave out the layer's own vibrations and the entropy of its arrangements. The products apart have no energy here, so no rise to them is counted.", "°C": [200, 300, 400], "forward": {"rev-vdW-DF2_zero_point_change_to_the_top_eV": -0.03, "rev-vdW-DF2_prefactor_over_the_top_at_300_°C_per_s": "1.4e+12", "log10_rate_constant_per_s": {"rev-vdW-DF2": [7.4, 8.3, 8.9], "r²SCAN+rVV10": [6.5, 7.5, 8.2], "optB88-vdW": [7.2, 8.1, 8.7], "RPBE": [3.3, 4.9, 6.0], "range": [4.1, 3.4, 2.9], "range_without_RPBE": [0.9, 0.8, 0.7]}}, "from_the_gas": {"about": "Of an ideal gas that is trapped at every collision, and then either leaves or takes this step, on 15 sites a nm².", "collisions_per_site_and_s_at_10_Pa": [6200.0, 5600.0, 5200.0], "log10_chance_per_collision": {"rev-vdW-DF2": [-4.1, -3.9, -3.7], "r²SCAN+rVV10": [-5.0, -4.6, -4.3], "optB88-vdW": [-3.1, -3.0, -3.0], "RPBE": [-15.8, -13.5, -11.9], "range": [12.7, 10.5, 8.9], "range_without_RPBE": [1.9, 1.6, 1.3]}}}, "in_rev-vdW-DF2": {"apart": {"SiCl4*": "no bond to the slab", "Cl*": "Cl to 1 Si"}, "along_the_path": {"before": {"eV_against_the_top_on_the_structures_mesh": -0.46, "parting_Si2–Cl4_Å": 2.04, "bonded": "no bond to the slab"}, "top": {"eV_against_the_top_on_the_structures_mesh": 0.0, "parting_Si2–Cl4_Å": 2.18, "bonded": "Si to 1 Si"}, "after": {"eV_against_the_top_on_the_structures_mesh": -1.08, "parting_Si2–Cl4_Å": 3.55, "bonded": "Si to 1 Si; Cl to 1 Si"}}, "at_the_top": {"bonds_to_the_slab_Å": {"Si2–Si(l)": [2.57]}, "own_bonds_Å": {"Cl1–Si2": 2.11, "Si2–Cl3": 2.1, "Si2–Cl4": 2.18, "Si2–Cl5": 2.13}, "bader_charge_e": -0.47, "bader_charges_e": {"Cl1": -0.74, "Si2": 2.41, "Cl3": -0.72, "Cl4": -0.72, "Cl5": -0.71}, "work_function_eV": {"the_layer_alone": 4.66, "with_it": 5.38}, "wavenumbers_cm-1": "32i 26 35 40 67 82 125 135 180 205 219 287 439 459 482", "structure_Å": "Cl1 0.00 0.00 3.93; Si2 2.09 0.11 4.20; Cl3 2.11 0.87 6.17; Cl4 2.92 1.95 3.36; Cl5 2.93 -1.78 4.73; Si(l) 2.48 -0.66 1.79"}}, "notes": ["SiCl4* is taken as it lands from the gas, with no full bond from its Si to the slab. A form with one may be much lower, and may be the one in which it lands on another face.", "The two faces' tops are bound in unlike ways, so their difference includes a change of path.", "In RPBE the reactant lies above the free molecule at this structure, so barriers and rates from that state mean little there."], "notes_on_the_results": {"doubts": ["Cl* moves an atom of the slab or the layer by 0.78 Å, so it doesn't simply lie on the face as that was cut."]}, "run_times": ["a search for a fragment's layers with the learned potential PET-MAD (132 atoms): 6,828 s on 16 vCPUs (AMD EPYC).", "anneals by molecular dynamics, and relaxations with a learned potential, and not DFT (116 atoms): 104 s on one shared H100.", "relaxations with a learned potential, and not DFT (116 atoms): 1 s on one shared H100.", "rev-vdW-DF2 relaxation of a slab in our DFT code, 4 runs (116 atoms): 104 to 206 s each on 16 vCPUs (AMD EPYC).", "rev-vdW-DF2 single point on a slab in our DFT code, with a search for lower electronic states, 4 runs (116 to 121 atoms): 54 to 609 s each on 16 vCPUs (AMD EPYC, Intel Xeon).", "a search for a fragment's poses with the learned potential PET-MAD (121 atoms): 596 s on 16 vCPUs (Intel Xeon).", "a search for a step's saddles with the learned potential PET-MAD (121 atoms): 2,189 s on 16 vCPUs (AMD EPYC).", "rev-vdW-DF2 search for a saddle and its ends in our DFT code, with the learned potential PET-MAD choosing the steps (121 atoms): 741 s on 16 vCPUs (AMD EPYC).", "r²SCAN+rVV10 single point on a slab in our DFT code, with a search for lower electronic states, 2 runs (116 to 121 atoms): 153 to 377 s each on 16 vCPUs (AMD EPYC, Intel Xeon).", "optB88-vdW single point on a slab in our DFT code, with a search for lower electronic states, 2 runs (116 to 121 atoms): 74 to 109 s each on 16 vCPUs (Intel Xeon).", "RPBE single point on a slab in our DFT code, with a search for lower electronic states, 2 runs (116 to 121 atoms): 56 to 75 s each on 16 vCPUs (Intel Xeon).", "rev-vdW-DF2 force constants of an adsorbate by finite differences in our DFT code (121 atoms): 657 s on 16 vCPUs (AMD EPYC)."]}